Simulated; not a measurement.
{"formula": "(NO2)BiF6", "space_group": "Cmmm", "property": "refractive index and optical absorption", "method": {"name": "r²SCAN+rVV10 by independent particles, moved to HSE06's gap, without excitons, local fields, phonons or spin–orbit coupling", "program": "dft", "known_error": "In our tests on three crystals of molecules or rare-gas atoms the refractive index was 6 to 9% too high, partly because their relaxed cells are denser than the measured ones."}, "notes": ["Local fields, which are strong in a molecule or a molecular ion, would lower the index most along its bonds, and can halve the birefringence. If p, d or f levels of Bi form a band edge, spin–orbit coupling mixes them, which can brighten a weak or forbidden transition, though not one that parity forbids, and can shrink the spread between polarisations.", "The onsets rest on HSE06's gap, which is too narrow in such crystals, and leave out excitons, which lower a real edge and so take back much of that error, or reverse it. In our two tests, that gap lay 0.3 and 0.4 eV above the measured edge of absorption.", "The remaining notes are on the crystal's structure and ground state.", "In a crystal of molecules, the gap in r²SCAN+rVV10 was typically 35 to 45% narrower than by G₀W₀ in our tests."], "structure": {"cell": {"a": 6.905, "b": 6.881, "c": 5.709}, "sites": [["Bi", "2a", 0, 0, 0], ["N", "2c", 0.5, 0, 0.5], ["O", "4j", 0, 0.338, 0.5], ["F", "4i", 0, 0.2892, 0], ["F", "8o", 0.1992, 0, 0.2559]], "relaxed_in": "r²SCAN+rVV10", "starting_structure": "a calculated one, made by putting other elements into a structure from the Materials Project or the Crystallography Open Database and relaxing it with the learned potential PET-OMat"}, "values": {"refractive_index_at_long_wavelengths": 1.59, "electronic_permittivity": 2.53, "refractive_index_at_589_nm": 1.61, "refractive_index_at_589_nm_by_polarisation": {"along a": 1.51, "along b": 1.77, "along c": 1.54}, "birefringence_at_long_wavelengths": 0.243, "birefringence_at_589_nm": 0.255, "abbe_number": 40, "onset_of_direct_absorption_at_1_per_μm_eV": 5.4, "onset_above_band_gap_eV": 0.33, "onset_of_direct_absorption_at_10_per_μm_eV": 5.76, "direct_absorption_at_589_nm_per_μm": 0, "efficiency_of_an_ideal_solar_cell_0.5_μm_thick_by_direct_absorption_percent": 0.0}, "ground_state": {"method": "r²SCAN+rVV10", "program": "dft", "energy_above_hull_meV_per_atom": 0, "magnetic_order": "none"}, "notes_on_the_results": {"notes": ["Every transition is moved up by 1.45 eV, which makes the least direct gap 5.15 eV, as in HSE06. The band gap in HSE06 is 5.07 eV, and without phonons nothing is absorbed between the two.", "The transition across r²SCAN+rVV10's least direct gap, at Γ, is forbidden or nearly so: its Kane energy 2|p|²/m is under 0.01 eV. The first transition at that point whose mean Kane energy is 1 eV or more lies 2.74 eV higher.", "Some polarisation reaches 1 per μm at 5.37 eV, and at 5.68 eV all of them do, a spread of 0.31 eV. By axis, it is first reached at 5.37 eV along a, 5.68 eV along b and 5.48 eV along c.", "Up to 12 eV, the mean ε₂, smoothed by 0.1 eV, has peaks of 2.1 at 6.2 eV, 4.5 at 8.7 eV, 6.7 at 9.6 eV and 0.49 at 10.8 eV."]}, "run_times": {"this_property": ["HSE06 single point with band energies (10 atoms, 48 k-points, bands at 4 k-points): 13 s on 16 vCPUs (Intel Xeon).", "r²SCAN+rVV10 single point with independent-particle optics (10 atoms, 128 k-points, 67 bands, k·p interpolation between the k-points): 35 s on 4 vCPUs (Intel Xeon).", "r²SCAN+rVV10 single point with independent-particle optics (10 atoms, 128 k-points, 1 k-point for the optics, 18 empty bands): 20 s on 4 vCPUs (Intel Xeon).", "Together these used 7.1 vCPU-minutes."]}}